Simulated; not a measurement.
{"formula": "La3ZnSn2", "space_group": "Pnma", "property": "Mössbauer parameters", "of": {"nucleus": "119Sn"}, "method": {"name": "r²SCAN", "program": "dft", "known_error": "In our tests its isomer shifts missed 27 measured ones by 0.12 mm/s on average, and its splittings were typically a quarter off, and too large for tin(II)."}, "notes": ["The parameters are for atoms at rest. Velocities are for the γ ray of 23.87 keV. The splitting has the sign of eQVzz, for the excited level's tabulated quadrupole moment Q of −132 mb (Stone, IAEA, INDC(NDS)-0833, 2021). A site's number counts its element's sites in the structure's order.", "The hyperfine field rests on the calculated magnetic order, leaves out its orbital and dipolar parts, and isn't given as a value. At Sb in Pd₂MnSb it was 15% too large (Phys. Rev. C 13, OSTI 7362589).", "The isomer shift is against CaSnO₃ or SnO₂, from the density at the nucleus by a straight line that is fitted to the measured shifts of 27 sites. How well it ranks similar crystals hasn't been tested.", "Spin–orbit coupling is left out, which can move the gradients at and beside Sn. In our tests it moved some heavy elements' by next to nothing, and Bi's in Bi₂Se₃ by over half.", "The gradients are those of the magnetic state, whose order, uneven filling of the orbitals or slight distortion can give a site a gradient or an asymmetry that the structure's symmetry forbids.", "Where the asymmetry is near 1, the signs and Vzz's axis say little.", "The remaining notes are on the crystal's structure and ground state.", "r²SCAN can give a metal moments that are too large, or that the real one lacks, and can choose the wrong order."], "caution": "The crystal's structure or ground state is in some doubt; see the notes after the results.", "values": {"sites": {"Sn1": {"isomer_shift_mm_per_s": 1.87, "quadrupole_splitting_mm_per_s": -0.92, "Vzz_1e21_V_per_m2": 9.76, "asymmetry": 0.92, "Vzz_axis": "at 17° to its shortest bond (to Zn)", "contact_hyperfine_field_T": null}, "Sn2": {"isomer_shift_mm_per_s": 1.82, "quadrupole_splitting_mm_per_s": -0.78, "Vzz_1e21_V_per_m2": 8.62, "asymmetry": 0.75, "Vzz_axis": "along b", "contact_hyperfine_field_T": null}}, "mean_isomer_shift_mm_per_s": 1.85}, "structure": {"cell": {"a": 12.839, "b": 4.617, "c": 12.556}, "sites": [["La", "4c", 0.0533, 0.25, 0.1203], ["La", "4c", 0.2035, 0.25, 0.8013], ["La", "4c", 0.3752, 0.25, 0.0659], ["Zn", "4c", 0.146, 0.25, 0.3487], ["Sn", "4c", 0.3035, 0.25, 0.5013], ["Sn", "4c", 0.4729, 0.25, 0.8207]], "relaxed_in": "r²SCAN", "starting_structure": "a calculated one from the Alexandria database"}, "ground_state": {"method": "r²SCAN", "program": "dft", "energy_above_hull_meV_per_atom": 34, "magnetic_order": "ferromagnetic", "kind_of_order_is_decided_in_this_method": false}, "notes_on_the_results": {"notes": ["At Sn1 the calculation gives a contact hyperfine field of −3.6 T, counted as positive along the crystal's net spin moment.", "At Sn2 the calculation gives a contact hyperfine field of −5.4 T, counted as positive along the crystal's net spin moment.", "By Löwdin's projections, Sn1's valence shell holds 1.42 s and 3.29 p electrons, of which the p orbital along the axis of Vzz holds 1.05 electrons, and the two across it 1.12 each on average; Sn2's valence shell holds 1.42 s and 3.38 p electrons, of which the p orbital along the axis of Vzz holds 1.11 electrons, and the two across it 1.14 each on average. These counts move charge from anions to cations, so they compare only between sites with like neighbours, and to about 0.03 electron. In our tests an imbalance of under 0.2 electron followed the gradient poorly. In a few test crystals an s electron was worth about +3.6 mm/s of shift, and a p electron −0.4.", "The remaining notes are on the crystal's structure and ground state.", "The magnetic order is undecided, since the lowest states are too close to rank with confidence."]}, "run_times": {"this_property": ["r²SCAN single point with electric field gradients, 2 runs (24 atoms, spin-polarised): 2.4 min (126 k-points) and 4.5 min (264 k-points) on 16 vCPUs (Intel Xeon).", "r²SCAN single point (24 atoms, 112 k-points, spin-polarised): 4.7 min on 16 vCPUs (Intel Xeon).", "Together these used 3.1 vCPU-hours."]}}